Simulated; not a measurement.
{"material": "amorphous Al₅₂Si₃₅Hf₁₃ oxide", "nominal_atomic_percent": {"Al": 18.98, "Hf": 4.74, "O": 63.5, "Si": 12.77}, "how_its_cells_were_made": "The learned potential PET-MAD-S 1.6 cooled 6 melts of about 100 atoms (starting temperature 3700 to 4200 K) at 81 to 92 K/ps, with its pressure corrected to DFT's, to 45% of their starting temperature, and then to 300 K in a few ps. VASP, in r²SCAN+rVV10 without spin, then relaxed each glass's atoms and volume at 0 K. Springs kept the hot anions from pairing. So fast a quench leaves more disorder than a real glass has, and the composition may really crystallise or unmix.", "cell": "Number 6 of 6. One cell's values scatter about the glass's.", "atoms_in_the_cell": {"Al": 18, "Hf": 5, "O": 63, "Si": 13}, "structure": {"method": "A learned potential's quench, last relaxed in r²SCAN+rVV10 by our DFT code.", "cubic_cell_side_angstrom": 10.726, "positions_angstrom": {"Al": [[4.83, 5.63, 2.25], [0.47, 2.8, 8.3], [1.27, 10.06, 3.91], [7.96, 3.73, 8.39], [7.33, 6.58, 1.66], [4.11, 8.31, 3.15], [3.93, 3.09, 4.2], [7.48, 3.65, 0.41], [9.3, 6.44, 4.12], [2.12, 6.49, 1.29], [6.78, 0.95, 9.15], [1.2, 6.26, 6.06], [9.85, 6.0, 1.11], [5.3, 7.86, 8.17], [6.07, 6.7, 4.95], [8.04, 7.21, 6.77], [4.95, 1.0, 6.22], [10.4, 8.88, 5.69]], "Hf": [[4.04, 10.46, 9.21], [1.73, 1.83, 2.23], [9.41, 1.12, 0.33], [4.88, 1.78, 1.39], [3.18, 8.91, 5.88]], "O": [[4.39, 3.96, 9.69], [5.32, 0.88, 10.39], [7.58, 9.58, 3.62], [10.3, 6.04, 10.12], [1.79, 3.39, 9.2], [1.36, 10.44, 2.11], [5.62, 10.53, 5.13], [5.8, 9.05, 9.47], [3.21, 0.59, 6.08], [4.29, 4.27, 3.06], [0.66, 5.76, 2.06], [2.63, 5.16, 0.34], [6.44, 1.12, 2.88], [6.9, 4.61, 9.52], [8.74, 6.07, 7.86], [9.94, 4.84, 3.99], [2.69, 9.06, 3.82], [8.29, 8.62, 8.93], [2.44, 7.33, 6.54], [5.35, 0.93, 7.94], [4.9, 6.42, 8.96], [0.83, 1.94, 6.82], [8.29, 5.11, 1.02], [0.24, 2.03, 0.98], [6.33, 7.49, 6.84], [9.3, 10.44, 1.71], [0.62, 5.62, 7.57], [0.43, 10.12, 10.43], [4.69, 7.82, 4.76], [3.59, 6.93, 2.18], [3.7, 1.67, 3.06], [5.3, 2.53, 5.36], [1.23, 9.61, 5.72], [5.66, 5.77, 0.68], [7.4, 3.34, 4.1], [7.38, 7.97, 0.62], [1.71, 5.56, 4.56], [7.94, 0.35, 7.88], [6.18, 6.5, 3.04], [1.33, 1.08, 4.27], [8.35, 2.45, 1.61], [7.37, 3.35, 6.83], [4.1, 9.07, 7.71], [7.85, 2.39, 9.74], [10.47, 7.17, 5.35], [1.36, 3.49, 3.04], [10.44, 9.86, 7.93], [2.71, 3.04, 5.41], [8.84, 1.12, 3.85], [9.01, 6.95, 2.44], [5.99, 3.25, 1.18], [2.18, 0.2, 8.6], [1.38, 8.0, 0.89], [10.19, 9.57, 4.03], [9.75, 3.9, 8.57], [3.04, 2.5, 0.66], [5.14, 9.63, 2.6], [7.67, 10.59, 10.41], [5.8, 5.05, 5.45], [10.47, 1.39, 9.15], [3.08, 9.93, 0.19], [7.89, 6.72, 5.08], [8.79, 8.87, 6.48]], "Si": [[7.79, 2.13, 3.13], [1.6, 9.56, 0.74], [5.4, 5.23, 9.87], [6.14, 10.34, 3.63], [10.11, 5.57, 8.58], [8.79, 9.76, 7.87], [8.97, 10.32, 3.25], [1.97, 1.66, 5.71], [0.64, 0.03, 8.93], [6.53, 3.64, 5.48], [2.88, 3.79, 10.29], [0.74, 4.86, 3.51], [7.28, 9.02, 10.19]]}}, "density": {"method": "The volume that VASP's r²SCAN+rVV10 gave after the learned potential's quench.", "known_error": "It was 4% from the measured density (root mean square) in 45 oxide glasses and dense films.", "g_per_cm3": 3.7}, "thermal_conductivity": {"method": "Calculated by the harmonic theory of Allen and Feldman, in r²SCAN+rVV10 without spin, by our plane-wave PAW DFT code. That relaxed the cell's atoms again at its volume, to 0.003 eV/Å, and found its force constants by perturbation theory, at 500 eV and Γ. They were interpolated to 4×4×4 wavevectors, with the long-ranged forces of the Born charges. A mode's diffusivity sums its couplings to the others by the heat flux, and we gave that sum's delta function a Gaussian's standard deviation of 1.5 meV, which is four spacings of the lower half of the modes. The modes have Bose–Einstein statistics, and the structure is frozen at every temperature. Anharmonicity, the long free paths of sound waves, any electrons' heat and a film's interfaces are left out.", "known_error": "It usually reads low, and it failed its check on films. For about 55 bulk oxide glasses at room temperature, it gave a median 0.8 of the measured value, and 0.65 to 1.1 for eight in ten. About a quarter of those were measured as diffusivities, which we multiplied by our own heat capacities. For 19 oxide and nitride films the median was 0.8 too, but that range was 0.5 to 1.6, and it predicted the changes between one laboratory's films no better than assuming none. In–Zn and In–Ga–Zn oxides read 0.45 to 0.75, and no oxide of Hf or Zr could be checked. Other temperatures are nearly unchecked, and the cold values can be much lower still, as Si₃N₄'s was at 100 K.", "at_300_k_w_per_m_k": 0.945, "along_x_y_and_z_at_300_k_w_per_m_k": [0.958, 0.872, 1.01], "by_temperature_w_per_m_k": {"100 K": 0.418, "150 K": 0.614, "200 K": 0.759, "250 K": 0.866, "300 K": 0.945, "400 K": 1.05, "500 K": 1.11, "600 K": 1.15}}, "dielectric_response": {"method": "Perturbation theory in r²SCAN+rVV10 by our DFT code, on a shifted 2×2×2 mesh, with the ions' part from the harmonic modes at Γ. One soft mode can dominate that part in a cell.", "known_error": "These weren't themselves checked against measurements. In 356 oxide cells both constants were a median 2% above those of a method in VASP, whose static constant erred by about 25% against measured oxides. That one was 1.6 to 1.8 times too high for five of nine films with much La or Zr, and only 0.4 to 0.6 of the four highest measured constants, those of Nb₂O₅, SrTa₂O₆, LaLuO₃ and a bismuth borate.", "electronic_dielectric_constant": 2.73, "static_dielectric_constant": 7.72, "mean_born_charges_e": {"Al": 2.81, "Hf": 4.46, "O": -1.82, "Si": 3.22}}, "run_times": ["r²SCAN+rVV10 relaxation, perturbation theory with a field and Allen–Feldman sums in our DFT code (99 atoms): 421 s on 16 vCPUs (AMD EPYC)."]}